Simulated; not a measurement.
{"formula": "ScTe4", "space_group": "P4/mcc", "property": "electron–phonon coupling and superconductivity", "method": {"name": "Harmonic phonons and their coupling to the electrons by linear response in r²SCAN, without spin–orbit coupling, and then the isotropic Eliashberg equations, with an assumed μ* of 0.13, the conventional value (arXiv:cond-mat/9604124), which we take at the phonons' root mean square energy", "program": "dft", "known_error": "In our tests on 39 superconductors it gave 0.3 to 5.5 times the measured transition temperature, and typically 1.3 times, on 20 its λ was typically 1.5 times the value inferred from experiment, and a few metals that hardly superconduct, or don't, got transitions of up to 12 K."}, "notes": ["The mesh of phonons stands for a supercell 12 Å wide. The electrons' smearing of 0.4 eV, with which the phonons were calculated, can hide a weak charge-density wave. For the sums over the Fermi surface, the phonons and their coupling were interpolated onto a much denser mesh.", "Our own script gets the gap at 0 K, which is Δ and not 2Δ, from the isotropic transition by Mitrović's fit, the coherence length from that gap, and the penetration depth from λ and the plasma energy, as means over directions for a crystal without defects."], "caution": "Some of these results are doubtful; see the notes after them.", "structure": {"cell": {"a": 6.384, "c": 7.654}, "sites": [["Sc", "2a", 0, 0, 0.25], ["Te", "8m", 0.151, 0.3346, 0]], "relaxed_in": "r²SCAN+rVV10", "starting_structure": "a calculated one, made by putting other elements into a structure from the Materials Project or the Crystallography Open Database and relaxing it with the learned potential PET-OMat"}, "values": {"electron_phonon_coupling_lambda": 0.64, "lambda_by_the_element_that_moves": {"Sc": 0.08, "Te": 0.56}, "three_lowest_branches_share_of_lambda_percent": 21, "most_strongly_coupled_share_of_the_zone_that_gives_half_of_lambda_percent": 34, "superconducting_temperature_K": 2.0, "superconducting_temperature_at_other_mu_star_K": {"0.10": 2.9, "0.16": 1.3}, "superconducting_temperature_anisotropic_K": 2.1, "superconducting_temperature_by_mcmillans_formula_K": 2.3, "superconducting_temperature_by_allen_and_dynes_formula_K": 2.3, "superconducting_gap_meV": 0.31, "gap_spread_percent": 23, "london_penetration_depth_nm": 84, "coherence_length_nm": 220, "sommerfeld_coefficient_with_phonon_enhancement_mJ_per_K2_per_mol_of_formula_units": 7.8, "states_of_both_spins_at_fermi_level_per_eV_per_atom": 0.4, "plasma_energy_eV": 3.0, "root_mean_square_fermi_speed_1e6_m_per_s": 0.53, "coupling_weighted_logarithmic_mean_phonon_energy_meV": 9.7, "coupling_weighted_root_mean_square_phonon_energy_meV": 13, "lambda_times_mean_square_phonon_energy_meV2": 100, "phonon_energy_below_which_half_of_lambda_lies_meV": 9.9, "highest_phonon_energy_meV": 28}, "ground_state": {"method": "r²SCAN+rVV10", "program": "dft", "energy_above_hull_meV_per_atom": 67, "magnetic_order": "none"}, "notes_on_the_results": {"notes": ["The values aren't for the structure given, but for the one to which it relaxes again in r²SCAN without dispersion forces, where its volume is 4.1% larger.", "The density of states is averaged over much less than 0.1 eV, and a mean over that range differs from it.", "The anisotropic transition temperature is from equations that let the gap vary over the Fermi surface, and follow the density of states away from the Fermi level. At a quarter of that temperature, the middle 90% of the states at the Fermi level have gaps of 0.28 to 0.35 meV, a spread of 23% of their mean.", "With an eighth of the points on the mesh for the Fermi surface, λ comes out within 1%, and the transition within 0.1 K. The full mesh's density of states is within 3% of the converged one. The phonons' own mesh wasn't refined. At q = (0, 0, 0.5), q = (0.5, 0, 0) and q = (0.5, 0.5, 0.5) in the reciprocal axes of the cell that is given, where a distortion would double the primitive cell, the phonons are merely interpolated, so an instability there could be missed.", "The Fermi level lies on a narrow peak, where the density of states is 26% above its mean over about 0.2 eV either way. The smeared phonons don't feel that peak, and scattering would wash it out, so λ may be too high."]}, "run_times": {"this_property": ["r²SCAN single point, 2 runs (10 atoms): 6 s (36 k-points) and 11 s (256 k-points) on 4 vCPUs.", "r²SCAN relaxation (10 atoms, 128 k-points, 7 steps): 19 s on 4 vCPUs (AMD EPYC 9R45).", "r²SCAN DFPT electron–phonon coupling with its ground state, Boltzmann resistivity and Eliashberg equations (10 atoms, 108 k-points, 4-point q-mesh, 2,048-point fine k- and q-mesh): 50 min on 60 vCPUs (Intel Xeon).", "Together these used 50 vCPU-hours."]}}